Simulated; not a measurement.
{"formula": "ZnP2", "space_group": "P2_1/c", "property": "barrier to an ion's migration", "of": {"ion": "Zn", "charge": 2, "mechanism": "vacancy", "path": "the easiest"}, "method": {"name": "r²SCAN in a supercell, on paths from nudged elastic bands in the learned potential PET-MAD", "program": "The DFT code, with UPET 0.3.1 and ASE 3.30 for the paths", "known_error": "For doubly charged ions in crystals without moments we have compared only four barriers with measurements, which plain r²SCAN missed by 0.1 to 0.3 eV, three of them too low."}, "notes": ["The barrier is the least energy, above the lowest form of one isolated vacancy, at which the hops that were found join into an endless path. The energy to make the vacancy, its binding to other defects, and zero-point motion are left out.", "The supercell has 48 atoms and repeats every 10.3 Å, with the crystal's lattice held. The vacancy is made by removing Zn²⁺, against a uniform background charge, so no polaron goes with it.", "The potential's own figures and the size corrections come from structures that the learned potential PET-MAD relaxed and DFT didn't. The potential was trained on r²SCAN, and has no notion of charge.", "Each energy has its own size correction, for the strain between the defect and its periodic copies, which the potential finds in a cell of 288 atoms. By a sum over point charges, the charge's interaction with its copies makes the barrier too high by about 0.8 eV divided by the static permittivity, which wasn't calculated.", "An element's sites are numbered in the order in which the structure lists them.", "The search follows a limited number of forms and hops, and can miss a lower path.", "Fixed settings of the search for hops, unless a run says otherwise: BFGS relaxes the defect's forms to 0.015 eV/Å or for 150 steps, whichever comes first. Each hop is first relaxed halfway along, in up to 5 of the roomiest ways past the atoms in between. Only hops that may bear on a barrier, and a few more, get a band, by one of those ways. Another way gets one only if its middle lies below that band's top, so a lower way can be missed. A band starts with 5 to 9 images between its ends, and has springs of 1 eV/Å² and the improved tangent. FIRE moves it to 0.3 eV/Å or for 25 steps, and then, with its top image climbing and looser limits for the others, to 0.04 eV/Å or for 80 steps. A band that passes a resting place is split there. A top image that hasn't settled is then moved on its own, by BFGS. A hop is given up if its ends relax to other places, if over 0.12 eV/Å is left on its top image, or if an atom jumps over 2.2 Å between images. In a larger cell BFGS relaxes each form and saddle to 0.01 eV/Å or for 110 steps, with a saddle kept from moving along its band. Any band still running 120 minutes into the search is stopped, and so is any relaxation at 180 minutes.", "Fixed settings of DFT's correction of a hop: it takes up to 10 quasi-Newton steps, which start from the potential's force constants and move no atom over 0.2 Å. They end once the next is predicted to change the energy by under 0.02 eV, or 0.06 after the last that is allowed, and that change is added. A saddle whose first forces reach 0.15 eV/Å (rms) is also tested by a step off it, if any step is left."], "structure": {"cell": {"a": 8.811, "b": 7.264, "c": 7.533, "beta": 102.34}, "sites": [["Zn", "4e", 0.082, 0.2471, 0.3945], ["Zn", "4e", 0.3923, 0.5962, 0.2243], ["P", "4e", 0.0766, 0.744, 0.8948], ["P", "4e", 0.2351, 0.5191, 0.44], ["P", "4e", 0.242, 0.5157, 0.9282], ["P", "4e", 0.3756, 0.573, 0.7165]], "relaxed_in": "r²SCAN", "starting_structure": "a calculated one from the Materials Project"}, "values": {"barrier_eV": 1.53, "path_crosses_the_crystal": "along b", "hops_calculated_in_DFT": [{"between": "Zn2 and Zn2", "length_Å": 4.08, "saddle_above_the_lowest_form_eV": 1.53}, {"between": "Zn1 and Zn1", "length_Å": 3.77, "direction": "along c", "saddle_above_the_lowest_form_eV": 1.59}], "neighbours_of_the_moving_ion": {"at_the_limiting_saddle": "2 P at 2.28 to 2.46 Å", "nearest_other_atom_there": "P at 2.87 Å", "nearest_P_there_had_they_not_moved": "1.90 to 2.72 Å", "nearest_P_when_it_is_on_its_lattice_site": "4 at 2.35 to 2.42 Å"}, "size_correction_in_the_barrier_eV": -0.04, "by_the_learned_potential_alone": {"barrier_eV": 1.44, "energies_along_the_limiting_hop_without_size_correction_eV": [0.15, 0.42, 0.97, 1.38, 1.48, 1.35, 1.04, 0.57, 0.15], "limiting_hop_bows_by_Å": 0.7}}, "ground_state": {"method": "r²SCAN", "program": "dft", "energy_above_hull_meV_per_atom": 0, "magnetic_order": "none"}, "notes_on_the_results": {"notes": ["As the potential relaxes it, without DFT, the vacancy is lowest at Zn1. It is 0.16 eV higher at Zn2.", "On the potential's vacancy and saddle, r²SCAN found forces of 0.11 eV/Å (rms). Relaxing them in r²SCAN moved atoms by up to 0.05 Å. That took 1 step for the vacancy and 1 step for the saddle.", "Of 17 candidate hops, the potential has a finished band for 13. With no correction for the cell's size, it has the limiting hop's top at 1.48 eV. The lowest hops that this calculation left to the potential are one from Zn1 to Zn2, of 4.13 Å, with its top at 2.26 eV; one from Zn1 to Zn2, of 4.12 Å along ⟨111⟩, at 2.34 eV; one from Zn2 to Zn2, of 4.44 Å along ⟨1 1 −2⟩, at 2.42 eV. Those with no finished band include one from Zn1 to Zn2, of 5.74 Å, whose roughly relaxed middle lies at 4.10 eV.", "By the potential alone, on structures that it relaxed and with its size corrections, joining hops into one network in the bc plane takes 0.73 eV more than its own easiest path.", "Joining hops into one network in all three directions takes 2.22 eV, by a calculation that rests partly on structures which only the potential relaxed.", "In the supercell the potential has 1.48 eV for the saddle that limits its own easiest path, and on the same structures, with no atom moved, a second potential, PET-OMat, has 1.44 eV.", "The remaining notes are on the crystal's structure and ground state.", "At its size, the gap in r²SCAN is typically 20 to 40% too narrow, by our tests, and can be under half the real one."]}, "run_times": {"this_property": ["The learned potential PET-MAD, relaxations and nudged elastic bands for a vacancy's hops, then single points of the smaller cell in PET-OMat (47 atoms, at least 13 paths, minima and saddles relaxed again with 287 atoms): 3.4 min on 16 vCPUs (AMD EPYC).", "The learned potential PET-MAD, finite-difference Hessian to precondition DFT's steps, 3 runs (47 atoms): 27 to 49 s each on 4 vCPUs (AMD EPYC), summing to 2.0 min.", "r²SCAN single point, 8 runs (47 atoms, 9 k-points, charged cell): 10 to 15 s each on 16 vCPUs (AMD EPYC), summing to 1.7 min.", "Together these used 88 vCPU-minutes."]}}